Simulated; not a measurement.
{"formula": "Zr3Ni3As4", "space_group": "I-43d", "property": "orbital make-up of the electronic states", "method": {"name": "r²SCAN, with Löwdin's projections of the states", "program": "our DFT code", "known_error": "In our tests on 61 crystals, our DFT code and VASP agreed within 0.05 eV on a centre and 1 point on a share nine times in ten, but another choice of orbitals often changes a share by 10 to 60% of itself, and typically moves a centre by 0.1 eV, or by 0.3 for an early metal's d and 0.7 for a metal's p."}, "notes": ["Our DFT code projects the states on free atoms' orbitals, made orthogonal by Löwdin's method, and our own script averages over energy, so counts and shares are approximate.", "A shell's centre is the mean energy of the middle 80% of its filled states, over all its element's atoms, and its marks are the means around their 10% and 90% points. Its count includes its share of the bonds, so a formally empty shell has one too.", "Energies are from the valence-band top, and states are counted down to −12 eV, or −17 for Zr 4d, As 4s and As 4p. A shell may have gaps between its marks, so its centre is a mean and needn't be a level. Weight in a distant band can pull a mark far out, and the centre too.", "The shares of the highest filled and the lowest empty state are means over any states that are degenerate with them. Those within 0.3 eV can differ, since a flatter band nearby can outweigh that state.", "The rest of the states lies in shells that aren't named, such as most elements' outer s, or in no orbital, as between the atoms. Most metals' empty p shells aren't projected on, so their neighbours' counts and shares take in part of that weight."], "structure": {"cell": {"a": 8.632}, "sites": [["Zr", "12a", 0.375, 0, 0.25], ["Ni", "12b", 0.875, 0, 0.25], ["As", "16c", 0.0799, 0.0799, 0.0799]], "relaxed_in": "r²SCAN", "starting_structure": "a calculated one from the Open Quantum Materials Database"}, "values": {"filled_shells": {"Zr 4d": {"electrons_per_atom": 3.0, "centre_eV": -2.66, "lower_mark_eV": null, "upper_mark_eV": -0.5}, "Ni 3d": {"electrons_per_atom": 8.9, "centre_eV": -2.22, "lower_mark_eV": -3.8, "upper_mark_eV": -0.9}, "As 4s": {"electrons_per_atom": 1.6, "centre_eV": -11.4, "lower_mark_eV": -12.4, "upper_mark_eV": -7.0}, "As 4p": {"electrons_per_atom": 3.8, "centre_eV": -3.55, "lower_mark_eV": -5.9, "upper_mark_eV": -0.7}}, "shares_within_0.3_eV_of_the_valence_band_top_percent": {"As 4p": 39, "Ni 3d": 28, "Zr 4d": 26, "As 4s": 1, "the rest": 5}, "shares_within_0.3_eV_of_the_conduction_band_bottom_percent": {"Zr 4d": 55, "Ni 3d": 27, "As 4p": 9, "As 4s": 1, "the rest": 7}, "shares_of_the_highest_filled_state_percent": {"As 4p": 43, "Ni 3d": 27, "Zr 4d": 23, "As 4s": 1, "the rest": 5}, "shares_of_the_lowest_empty_state_percent": {"Zr 4d": 53, "Ni 3d": 34, "As 4p": 7, "the rest": 6}}, "ground_state": {"method": "r²SCAN", "program": "our DFT code", "energy_above_hull_meV_per_atom": 14, "magnetic_order": "none"}, "notes_on_the_results": {"notes": ["Part of Zr 4d lies far down, among the s bands, which pull its lower mark down to −7.4 eV, so that isn't given as a value.", "The remaining notes are on the crystal's structure and ground state.", "At its size, the gap in r²SCAN is typically 20 to 40% too narrow, by our tests, and can be under half the real one."]}, "run_times": {"this_property": ["Our DFT code, r²SCAN single point with density of states (20 atoms, 5×5×5 k-mesh, 9×9×9 k-mesh for the density of states): 38 s on 16 vCPUs (AMD EPYC)."]}}